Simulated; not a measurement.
{"formula": "SmBiW2O9", "space_group": "Pnma", "property": "band gap", "method": {"name": "HSE06, without phonons or spin–orbit coupling, but for the values that name the coupling", "program": "our DFT code", "known_error": "In our tests on 35 oxides of early transition metals to which it gave over 4 eV, HSE06's gap was always wider than the measured one, mostly an edge of absorption, by 1.0 eV on average."}, "notes": ["HSE06's band edges were sought on its k-mesh, at points where the ground state's bands lie at or near their edges, and where its own levels pointed to a narrower gap. So a place that symmetry doesn't fix is usually taken from those bands, and is only rough.", "Real 4f levels can lie within the gap, and absorb light below it.", "Coordinates of k are in the reciprocal axes of the conventional cell.", "The remaining notes are on the crystal's structure and ground state.", "Sm is calculated as trivalent, with its 4f electrons held in the core, so their moment and levels are left out. Its PAW file is pslibrary's, regenerated with an added f projector that was set by agreement with VASP.", "Sm's empty 4f level may really lie below the conduction band, and narrow the gap.", "The ground state's values with spin–orbit coupling are our DFT code's without it, plus the changes that VASP finds in r²SCAN, since our DFT code can't add it with our PAW files that hold 4f electrons in the core."], "caution": "The crystal's structure or ground state is in some doubt; see the notes after the results.", "structure": {"cell": {"a": 32.444, "b": 5.67, "c": 4.005}, "sites": [["Sm", "4c", 0.167, 0.25, 0.2313], ["Bi", "4c", 0.0273, 0.25, 0.8032], ["W", "4c", 0.2938, 0.25, 0.2962], ["W", "4c", 0.422, 0.25, 0.7955], ["O", "4c", 0.24, 0.25, 0.2226], ["O", "4c", 0.2978, 0.25, 0.7402], ["O", "4c", 0.4277, 0.25, 0.2397], ["O", "8d", 0.0284, 0.5228, 0.2332], ["O", "8d", 0.1114, 0.5041, 0.2325], ["O", "8d", 0.1789, 0.0237, 0.7271]], "relaxed_in": "r²SCAN", "starting_structure": "a measured one from the Crystallography Open Database"}, "values": {"band_gap_eV": 4.4, "gap_type": "indirect", "valence_top_at": "near k = (0, 0.31, 0)", "conduction_bottom_at": "near k = (0, 0, 0.41)", "least_direct_gap_eV": 4.52, "least_direct_gap_at": "near k = (0, 0, 0.44)", "band_gap_with_spin_orbit_eV": 4.24, "least_direct_gap_with_spin_orbit_eV": 4.31}, "ground_state": {"method": "r²SCAN", "program": "our DFT code", "energy_above_hull_meV_per_atom": 4, "band_gap_eV": 3.5, "band_gap_with_spin_orbit_eV": 3.34, "magnetic_order_without_4f_moments": "none"}, "notes_on_the_results": {"notes": ["The gap with spin–orbit coupling is HSE06's, less the 0.16 eV that the coupling takes from the gap in VASP's r²SCAN on this structure. That is only an estimate, and may be too wide, since VASP's band edges weren't searched for. The least direct gap with it is estimated in the same way. The coupling can't be added in our DFT code, since our PAW files with 4f electrons in the core are only scalar-relativistic.", "The remaining notes are on the crystal's structure and ground state.", "The ground state's band edges weren't searched for again with spin–orbit coupling, so its gap with that may be too wide."]}, "run_times": {"this_property": ["Our DFT code, HSE06 single point with band energies (52 atoms, 18 k-points, bands at 11 k-points): 27 min on 32 vCPUs (Intel Xeon)."]}}